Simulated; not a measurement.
{"formula": "AgCuZnF6", "space_group": "P-31c", "property": "magnetic ground state among collinear orders", "method": {"name": "r²SCAN", "program": "dft", "known_error": "On insulators without a U in our tests, it told rightly whether a magnet has a net moment or is an antiferromagnet in 124 of 135, missed measured ordered moments by 0.4 μB on average, and gave an order to 9 of 22 that really have none. Its competing phases and elements may have used one too. Put on one zero, their energies agreed within 0.13 meV per atom in nine of ten, but about one magnetic run in fifty ended in another state."}, "notes": ["The moments are spins alone, and a site's is that within a sphere whose radius is about 0.4 of its atom's shortest bond."], "caution": "Some of these results are doubtful; see the notes after them.", "structure": {"cell": {"a": 5.212, "c": 9.855}, "sites": [["Ag", "2b", 0, 0, 0], ["Cu", "2c", "1/3", "2/3", 0.25], ["Zn", "2d", "2/3", "1/3", 0.25], ["F", "12i", 0.0158, 0.3693, 0.1423]], "relaxed_in": "r²SCAN", "starting_structure": "a calculated one from the Alexandria database"}, "values": {"magnetic_order": "antiferromagnetic", "kind_of_order_is_decided_in_this_method": true, "net_moment_μB_per_formula_unit": 0.0, "site_moments_μB": {"Cu": [1.08, -1.08], "F": [0.1, -0.1]}, "list_of_orders": [{"order": "the ground state's order (spins opposed in none of the Cu–Cu pairs at 5.21 Å and all at 5.77 Å)", "energy_meV_per_magnetic_atom": -1.0}, {"order": "spins opposed in none of the Cu–Cu pairs at 5.21 Å and half at 5.77 Å", "energy_meV_per_magnetic_atom": -0.7}, {"order": "parallel spins", "energy_meV_per_magnetic_atom": 0}, {"order": "spins opposed in 2/3 of the Cu–Cu pairs at 5.21 Å and 1/3 at 5.77 Å", "energy_meV_per_magnetic_atom": 4.1}]}, "ground_state": {"method": "r²SCAN", "program": "dft", "energy_above_hull_meV_per_atom": 17}, "notes_on_the_results": {"notes": ["By their coarse meshes of k-points, the list's energies can be several meV off.", "Spins are parallel out to 5.21 Å, and opposed in all of the Cu–Cu pairs at 5.77 Å and in all at 7.78 Å. The spins form alternating (001) layers, 4.9 Å apart.", "This is the lowest state found from seven collinear starts. The list's distances and energies, per Cu, are from rougher runs with fewer k-points, on the structure relaxed from parallel spins. With the full k-points, and relaxed only where that promised a gain, this state lies 1.0 meV per Cu below parallel spins. Relaxing this order promised next to no gain, so its structure is the one to which the parallel start relaxed. The list leaves out further states, from +4.5 up.", "Without a U, the gap in r²SCAN of a compound with moments on an open d shell can be several times too narrow."]}}